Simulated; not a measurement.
{"formula": "La2AgCuO2Te2", "space_group": "P-4m2", "property": "effective masses", "method": {"name": "r²SCAN without spin–orbit coupling or phonons, as the bare bands' conductivity masses, averaged over each edge's carriers at 300 K", "program": "The DFT code and BoltzTraP2 26.3.1", "known_error": "In our tests against HSE06 with spin–orbit coupling, r²SCAN's mean masses were 8% off for the electrons of 12 semiconductors and 13% off for the holes of nine, which were mostly too light."}, "notes": ["A carrier's mass is the harmonic mean over directions.", "The distance to the next band is the least at one k-point, among the states within 0.1 eV of the edge.", "Spin–orbit coupling on its heavy atoms can change the masses markedly.", "Coordinates of k are in the reciprocal axes of the conventional cell.", "The remaining notes are on the crystal's structure and ground state.", "r²SCAN puts Cu's and Ag's filled d levels too high, so such a compound's gap is typically 0.6 to 1.1 eV too narrow, and can close.", "With spin–orbit coupling a gap in r²SCAN is usually too narrow, so it needn't be nearer the real one than the gap without."], "structure": {"cell": {"a": 4.21, "c": 9.703}, "sites": [["Ag", "1a", 0, 0, 0], ["La", "2g", 0, 0.5, 0.3793], ["Cu", "1b", 0.5, 0.5, 0], ["O", "1c", 0.5, 0.5, 0.5], ["O", "1d", 0, 0, 0.5], ["Te", "2g", 0, 0.5, 0.8127]], "relaxed_in": "r²SCAN", "starting_structure": "a calculated one from the Open Quantum Materials Database"}, "values": {"electron_mass_mₑ": 1.3, "electron_masses_by_direction_mₑ": {"in the ab plane": 1.7, "along c": 0.87}, "electron_density_of_states_mass_mₑ": 4.3, "effective_density_of_conduction_states_at_300_K_per_cm3": 2.3e+20, "conduction_bottom_at": "near k = (0.49, 0.33, 0)", "distance_to_the_next_conduction_band_eV": 0.04, "hole_mass_mₑ": 0.55, "hole_masses_by_direction_mₑ": {"in the ab plane": 0.41, "along c": 1.8}, "hole_density_of_states_mass_mₑ": 1.7, "effective_density_of_valence_states_at_300_K_per_cm3": 5.4e+19, "valence_top_at": "Γ", "distance_to_the_next_valence_band_eV": 0.0}, "ground_state": {"method": "r²SCAN", "program": "dft", "energy_above_hull_meV_per_atom": 29, "magnetic_order": "none"}, "notes_on_the_results": {"notes": ["Two bands meet at the valence top."]}, "run_times": {"this_property": ["r²SCAN single point with band energies, 2 runs (8 atoms, 64 k-points): 8 s (bands at 1 k-point) and 14 s (bands at 40 k-points) on 4 vCPUs (AMD EPYC).", "r²SCAN single point with band energies, 5 runs (8 atoms, 64 k-points): from 12 s (bands at 249 k-points) to 18 s (bands at 245 k-points) on 16 vCPUs (AMD EPYC), summing to 75 s.", "BoltzTraP2, band interpolation and Boltzmann transport (8 atoms, 5 bands, 720 irreducible k-points): 19 s on 4 vCPUs (AMD EPYC).", "Together these used 23 vCPU-minutes."]}}